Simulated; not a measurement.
{"formula": "K2Ag2ZrS4", "space_group": "C222", "property": "relaxed structure and formation energy", "method": {"name": "r²SCAN+rVV10", "program": "dft"}, "notes": ["A learned potential took the relaxation's first steps, and DFT finished it. No distortion of lower symmetry was looked for, except any that an order of spins or orbitals brings, so the crystal may be unstable against one.", "The hull is built from a list of measured and predicted phases of these elements, in the same method. Most of those were relaxed by a learned potential and then loosely by DFT, which in a few left the potential's cell as it was.", "In our tests the cohesive energies of 22 transition metals missed by 0.4 eV per atom on average, and a compound carries its elements' errors in proportion.", "A label such as Ag1 counts that element's sites, in the structure's order.", "The formation energy is relative to bcc K, fcc Ag, ω-Zr (lower in r²SCAN+rVV10 than its usual form) and orthorhombic S₈.", "Our list of phases has no other structure of this formula, so none was compared.", "r²SCAN+rVV10 puts Cu's and Ag's filled d levels too high, so such a compound's gap is typically 0.6 to 1.1 eV too narrow, and can close."], "structure": {"cell": {"a": 5.973, "b": 13.076, "c": 5.954}, "sites": [["K", "4k", 0.25, 0.25, 0.2646], ["Ag", "2a", 0, 0, 0], ["Ag", "2c", 0.5, 0, 0.5], ["Zr", "2b", 0, 0.5, 0], ["S", "8l", 0.2302, 0.3887, 0.7697]], "relaxed_in": "r²SCAN+rVV10", "before_relaxation": {"source": "a calculated one, made by putting other elements into a structure from the Materials Project or the Crystallography Open Database and relaxing it with the learned potential PET-OMat", "space_group": "C222", "cell": {"a": 6.065, "b": 13.375, "c": 6.057}, "sites": [["K", "4k", 0.25, 0.25, 0.2542], ["Ag", "2a", 0, 0, 0], ["Ag", "2c", 0.5, 0, 0.5], ["Zr", "2b", 0, 0.5, 0], ["S", "8l", 0.2268, 0.3909, 0.7728]]}}, "values": {"formation_energy_eV_per_atom": -1.16, "energy_above_hull_meV_per_atom": 49, "cohesive_energy_eV_per_atom": 4.1, "band_gap_eV": 2.27, "gap_is_direct": false, "least_direct_gap_eV": 2.62, "density_g_per_cm3": 3.67, "volume_Å3_per_atom": 25.83, "magnetic_order": "none", "dimensions_of_bonding": 3, "is_polar": false, "nearest_neighbours_Å": {"Zr–S": 2.43, "Ag–S": 2.57, "K–S": 3.4}, "neighbours": {"K": "8 S at 3.40 to 3.60 Å [KS₈ cube]", "Ag1": "4 S at 2.57 Å and 2 Zr at 2.99 Å [AgS₄ tetrahedron, angles 102 to 115°]", "Ag2": "4 S at 2.57 Å and 2 Zr at 2.98 Å [AgS₄ tetrahedron, angles 103 to 115°]", "Zr": "4 S at 2.43 Å and 4 Ag (2 at 2.98 and 2 at 2.99 Å) [ZrS₄ tetrahedron]", "S": "1 Zr at 2.43 Å, 2 Ag at 2.57 Å and 4 K at 3.40 to 3.60 Å"}, "shortest_distances_of_other_pairs_Å": {"K–Ag": 3.86, "K–Zr": 3.92}, "lowest_mixture_of_other_formulas": [{"formula": "K2ZrS3", "space_group": "C2/m", "share_of_atoms": 0.444, "formation_energy_eV_per_atom": -1.74, "structure_is_by_analogy": true}, {"formula": "KAg5S3", "space_group": "P-62c", "share_of_atoms": 0.333, "formation_energy_eV_per_atom": -0.383, "structure_is_from": "the Materials Project"}, {"formula": "KAgZrS3", "space_group": "P2_1/m", "share_of_atoms": 0.222, "formation_energy_eV_per_atom": -1.383, "structure_is_from": "Alexandria"}], "energy_above_that_mixture_meV_per_atom": 49}, "notes_on_the_results": {"notes": ["Through its 4 S, each Ag shares edges with 2 Zr, and corners with 4 Ag (Ag–S–Ag 110°). Through its 4 S, Zr shares edges with 4 Ag. That count leaves out K.", "No moments survive from a start with parallel spins.", "The band gap is indirect, from the zone-boundary point k = (0.5, 0.5, 0.5) to Γ. The least direct gap lies at Γ. Here k is in the reciprocal axes of the conventional cell."], "on_the_method": {"known_error": "On compounds with a large volume per atom in our tests, it missed measured formation enthalpies by 0.06 eV per atom and volumes by 1.7% on average. Its competing phases and elements may have used any of our builds. Put on one zero, their energies agreed within 0.13 meV per atom in nine of ten, but about one magnetic run in fifty ended in another state."}}, "run_times": {"relaxation_and_ground_state": ["r²SCAN+rVV10 single point, 2 runs (9 atoms): 19 s (200 k-points) and 23 s (36 k-points, spin-polarised) on 4 vCPUs (Intel Xeon).", "r²SCAN+rVV10 relaxation (9 atoms, 36 k-points, 5 steps): 26 s on 4 vCPUs (Intel Xeon).", "r²SCAN+rVV10 single point with band energies, 2 runs (9 atoms, 36 k-points): 17 s (bands at 16 k-points) and 33 s (bands at 59 k-points) on 4 vCPUs (Intel Xeon).", "Together these used 7.9 vCPU-minutes."]}}